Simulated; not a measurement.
{"formula": "Fe3B7O14", "space_group": "Cc", "property": "phonon spectrum", "method": {"name": "harmonic phonons by finite displacements in r²SCAN+U", "program": "The DFT code for the forces and phonopy 4.13 for the interpolation, with our own scripts for the force constants and sums", "known_error": "In our tests of r²SCAN on magnetic insulators, mostly with a U, the highest optical frequency at Γ, without any longitudinal shift, was typically 1% from the measured one and at worst 35% (17 crystals), and the entropy, which lacks the spins' part, up to 22% too low (4)."}, "notes": ["The force constants are from frozen waves at 6 distinct wavevectors, on a superlattice that is at least 16 Å across.", "The LO–TO splitting is from Born charges and ε∞ found by perturbation theory with PBEsol+U, on the crystal as relaxed in PBEsol+U, with a U of 3.5 eV on Fe, so the longitudinal modes and the highest frequency are less sure than the rest.", "The optical frequencies at Γ are without the shift of the longitudinal modes.", "The sums over the modes are given whether or not the crystal survives to each temperature, and leave out anharmonicity, thermal expansion and the spins' part.", "The forces are those of its calculated ferrimagnetic order at 0 K.", "An instability between the calculated wavevectors could be missed, as could a weak one to a uniform strain.", "The Debye temperature is that of a Debye spectrum with the same mean frequency, and can lie far from the usual one, which rests on the sound waves.", "The dispersion's lines are in the reciprocal axes of the conventional cell, and run from Γ up to the wave that doubles the primitive cell. A point with * is interpolated, which is least sure for the lowest branches, and can make a real mode imaginary. At ζ = 0 the longitudinal modes have their shift for that direction. Only the lowest and the highest modes are listed, and … stands for the rest.", "Wavevectors q are in the reciprocal axes of the conventional cell.", "The remaining notes are on the crystal's structure and ground state.", "In our tests on oxides, the gap in r²SCAN with a U missed measured ones by 0.5 eV on average, and was about as often too wide as too narrow.", "r²SCAN+U can choose the wrong magnetic order, or give one to a crystal that really has none.", "With a U, an order of the d orbitals can distort a crystal far more than it really does."], "caution": "Some of these results are doubtful; see the notes after them.", "structure": {"cell": {"a": 14.727, "b": 8.488, "c": 8.597, "beta": 125.33}, "sites": [["Fe", "4a", 0, 0.0562, 0], ["Fe", "4a", 0.0004, 0.4402, 0.0105], ["Fe", "4a", 0.3102, 0.2516, 0.5114], ["B", "4a", 0.0102, 0.2532, 0.7166], ["B", "4a", 0.1507, 0.2486, 0.6515], ["B", "4a", 0.185, 0.2518, 0.0563], ["B", "4a", 0.2545, 0.0016, 0.7184], ["B", "4a", 0.2553, 0.492, 0.7172], ["B", "4a", 0.3361, 0.0962, 0.0549], ["B", "4a", 0.3364, 0.4026, 0.0518], ["O", "4a", 0.0714, 0.3323, 0.6506], ["O", "4a", 0.082, 0.1743, 0.9032], ["O", "4a", 0.1457, 0.0865, 0.6447], ["O", "4a", 0.1627, 0.4115, 0.0766], ["O", "4a", 0.2317, 0.163, 0.2306], ["O", "4a", 0.2315, 0.3256, 0.6499], ["O", "4a", 0.2696, 0.251, 0.0059], ["O", "4a", 0.2746, 0.485, 0.4016], ["O", "4a", 0.2794, 0.0273, 0.58], ["O", "4a", 0.3472, 0.0566, 0.9037], ["O", "4a", 0.359, 0.4662, 0.2321], ["O", "4a", 0.4407, 0.3707, 0.0769], ["O", "4a", 0.445, 0.1271, 0.23], ["O", "4a", 0.4658, 0.2666, 0.5798]], "relaxed_in": "r²SCAN+U (U = 2.5 eV on Fe)", "starting_structure": "a guess, made by putting other elements into another crystal's structure, and relaxing or resizing it with learned potentials"}, "values": {"has_imaginary_modes": false, "highest_frequency_cm-1": 1426, "optical_frequencies_at_gamma_cm-1": [121, 122, 157, 159, 162, 166, 169, 177, 178, 183, 184, 185, 190, 192, 205, 208, 208, 214, 219, 225, 226, 226, 230, 245, 255, 257, 258, 277, 304, 304, 321, 327, 330, 332, 346, 356, 356, 357, 374, 376, 383, 393, 400, 408, 416, 424, 438, 445, 451, 452, 458, 458, 471, 472, 489, 492, 497, 514, 516, 523, 533, 536, 555, 559, 561, 582, 584, 588, 593, 594, 613, 619, 621, 627, 630, 634, 634, 635, 644, 670, 672, 678, 678, 709, 716, 737, 737, 742, 756, 773, 773, 784, 790, 792, 800, 803, 838, 844, 856, 866, 876, 884, 901, 906, 927, 933, 937, 951, 951, 959, 964, 976, 976, 988, 991, 999, 1012, 1019, 1045, 1050, 1060, 1066, 1066, 1076, 1085, 1088, 1101, 1106, 1111, 1138, 1149, 1156, 1174, 1189, 1191, 1195, 1204, 1356, 1367, 1394, 1404], "highest_longitudinal_frequency_at_gamma_cm-1": 1426, "frequencies_at_zone_boundary_cm-1": {"q = (0, 0, 1/2)": [95, 95, 99, 99, 143, 143, 157, 157, 171, 171, 180, 180, 183, 183, 185, 185, 208, 208, 224, 224, 232, 232, 238, 238, 248, 248, 264, 264, 267, 267, 284, 284, 291, 291, 297, 297, 340, 340, 346, 346, 357, 357, 359, 359, 403, 403, 411, 411, 436, 436, 438, 438, 462, 462, 469, 469, 470, 470, 507, 507, 511, 511, 530, 530, 534, 534, 538, 538, 559, 559, 609, 609, 613, 613, 615, 615, 625, 625, 651, 651, 660, 660, 679, 679, 683, 683, 724, 724, 730, 730, 755, 755, 777, 777, 781, 781, 812, 812, 820, 820, 830, 830, 868, 868, 893, 893, 916, 916, 936, 936, 940, 940, 955, 955, 982, 982, 996, 996, 1020, 1020, 1048, 1048, 1063, 1063, 1071, 1071, 1098, 1098, 1104, 1104, 1118, 1118, 1155, 1155, 1170, 1170, 1187, 1187, 1210, 1210, 1362, 1362, 1399, 1399], "q = (1, 0, 1/2)": [101, 101, 116, 116, 143, 143, 154, 154, 171, 171, 175, 175, 188, 188, 194, 194, 205, 205, 213, 213, 227, 227, 241, 241, 248, 248, 259, 259, 269, 269, 277, 277, 303, 303, 320, 320, 336, 336, 341, 341, 357, 357, 371, 371, 387, 387, 404, 404, 426, 426, 449, 449, 459, 459, 464, 464, 483, 483, 485, 485, 511, 511, 520, 520, 534, 534, 555, 555, 576, 576, 599, 599, 613, 613, 622, 622, 629, 629, 650, 650, 661, 661, 666, 666, 680, 680, 724, 724, 733, 733, 750, 750, 782, 782, 797, 797, 804, 804, 813, 813, 839, 839, 880, 880, 897, 897, 913, 913, 937, 937, 948, 948, 963, 963, 971, 971, 993, 993, 1018, 1018, 1042, 1042, 1051, 1051, 1071, 1071, 1089, 1089, 1103, 1103, 1123, 1123, 1162, 1162, 1166, 1166, 1188, 1188, 1201, 1201, 1364, 1364, 1413, 1413], "q = (1/2, 1/2, 0)": [101, 102, 116, 118, 140, 144, 148, 158, 170, 171, 178, 180, 189, 190, 192, 198, 201, 208, 209, 213, 222, 229, 241, 244, 246, 252, 254, 257, 270, 271, 273, 277, 301, 307, 320, 325, 337, 337, 342, 344, 356, 361, 366, 370, 390, 391, 396, 398, 423, 427, 442, 449, 454, 458, 466, 471, 478, 480, 484, 491, 511, 514, 517, 519, 534, 540, 552, 555, 573, 583, 596, 600, 612, 616, 622, 623, 625, 632, 649, 651, 658, 664, 667, 671, 677, 683, 718, 723, 733, 735, 747, 754, 783, 786, 789, 793, 799, 806, 820, 827, 841, 842, 866, 878, 889, 896, 909, 917, 927, 935, 947, 953, 960, 969, 976, 978, 986, 996, 1011, 1021, 1034, 1046, 1057, 1059, 1066, 1080, 1084, 1092, 1096, 1108, 1120, 1128, 1139, 1160, 1163, 1173, 1180, 1185, 1206, 1219, 1367, 1380, 1400, 1407], "q = (1/2, 1/2, 1/2)": [105, 106, 114, 132, 137, 139, 151, 158, 167, 170, 177, 180, 182, 193, 196, 197, 203, 208, 219, 230, 232, 240, 244, 247, 251, 255, 258, 264, 267, 272, 276, 284, 296, 297, 305, 317, 324, 330, 339, 340, 354, 361, 371, 375, 387, 394, 401, 411, 419, 421, 428, 441, 444, 454, 457, 466, 471, 475, 487, 504, 508, 517, 521, 534, 536, 543, 550, 553, 574, 576, 588, 597, 597, 616, 620, 622, 638, 642, 644, 650, 658, 663, 664, 671, 690, 708, 716, 726, 728, 742, 742, 757, 774, 786, 789, 792, 797, 808, 818, 836, 843, 847, 851, 867, 888, 891, 902, 927, 935, 940, 946, 950, 955, 959, 967, 982, 992, 1004, 1007, 1014, 1038, 1045, 1052, 1059, 1074, 1083, 1086, 1094, 1108, 1119, 1121, 1126, 1141, 1150, 1163, 1172, 1174, 1178, 1212, 1224, 1362, 1373, 1406, 1408], "q = (1, 0, 0)": [106, 109, 112, 132, 135, 140, 153, 153, 164, 168, 177, 182, 185, 191, 194, 198, 208, 212, 212, 231, 233, 240, 240, 247, 249, 251, 260, 261, 267, 277, 280, 287, 291, 300, 306, 316, 323, 328, 338, 341, 354, 357, 367, 384, 385, 399, 400, 403, 424, 428, 433, 436, 441, 452, 460, 469, 470, 478, 482, 506, 506, 518, 521, 528, 530, 546, 547, 558, 579, 579, 590, 598, 601, 608, 620, 625, 633, 642, 649, 652, 658, 659, 665, 668, 690, 706, 716, 724, 728, 742, 745, 752, 770, 787, 790, 791, 802, 808, 825, 828, 844, 848, 853, 875, 887, 894, 897, 922, 930, 940, 943, 947, 957, 968, 969, 979, 997, 1009, 1016, 1019, 1028, 1052, 1061, 1067, 1072, 1075, 1082, 1098, 1098, 1106, 1113, 1125, 1143, 1147, 1172, 1178, 1179, 1187, 1206, 1215, 1356, 1373, 1395, 1421]}, "dispersion_cm-1": {"(ζ, 0, 0)": {"ζ = 0": [0, 0, 0, 121, 122, 157, 160, 162, 166, 169, 178, 178, 183, 184, 186, 191, 192, "…", 1210, 1356, 1369, 1404, 1416], "ζ = 1/2*": [70, 70, 111, 117, 130, 152, 157, 162, 167, 169, 177, 180, 183, 188, 188, "…", 1212, 1356, 1370, 1400, 1419], "ζ = 1": [106, 109, 112, 132, 135, 140, 153, 153, 164, 168, 177, 182, 185, 191, 194, "…", 1215, 1356, 1373, 1395, 1421]}, "(0, ζ, 0)": {"ζ = 0": [0, 0, 0, 121, 122, 157, 159, 163, 166, 171, 177, 178, 183, 184, 185, 190, 192, "…", 1225, 1367, 1394, 1395, 1404], "ζ = 1/2*": [92, 100, 115, 128, 138, 145, 153, 160, 166, 172, 177, 181, 185, 187, 193, "…", 1219, 1363, 1387, 1397, 1408], "ζ = 1": [106, 109, 112, 132, 135, 140, 153, 153, 164, 168, 177, 182, 185, 191, 194, "…", 1215, 1356, 1373, 1395, 1421]}, "(0, 0, ζ)": {"ζ = 0": [0, 0, 0, 121, 122, 157, 159, 162, 166, 169, 177, 178, 184, 184, 186, 190, 192, "…", 1210, 1356, 1367, 1394, 1404], "ζ = 1/4*": [56, 57, 89, 116, 117, 155, 157, 162, 173, 173, 176, 179, 182, 183, 185, "…", 1211, 1358, 1366, 1396, 1402], "ζ = 1/2": [95, 95, 99, 99, 143, 143, 157, 157, 171, 171, 180, 180, 183, 183, 185, 185, 208, 208, 224, 224, 232, 232, 238, 238, 248, 248, 264, 264, 267, 267, "…", 1170, 1170, 1187, 1187, 1210, 1210, 1362, 1362, 1399, 1399]}}, "density_of_states": {"bin_width_cm-1": 100, "percent_of_modes": [1, 11, 12, 9, 9, 8, 10, 8, 6, 8, 8, 7, 1, 2, 1]}, "mean_frequency_cm-1": 629, "mean_frequency_by_element_cm-1": {"Fe": 214, "B": 875, "O": 595}, "debye_temperature_of_the_mean_frequency_K": 1207, "widest_gap_cm-1": 131, "branch_groups": [{"branches": 140, "range_cm-1": [0, 1225], "kinetic_energy_percent": {"O": 59, "B": 28, "Fe": 13}}, {"branches": 4, "range_cm-1": [1356, 1426], "kinetic_energy_percent": {"B": 73, "O": 27}}], "zero_point_energy_meV_per_atom": 117.0, "vibrational_free_energy_meV_per_atom": {"50 K": 117, "100 K": 117, "200 K": 113, "298 K": 104, "600 K": 53, "1000 K": -63}, "vibrational_entropy_J_per_K_mol_atoms": {"50 K": 0.3, "100 K": 1.7, "200 K": 5.9, "298 K": 10.3, "600 K": 22.1, "1000 K": 33.2}, "isochoric_heat_capacity_J_per_K_mol_atoms": {"50 K": 0.9, "100 K": 3.6, "200 K": 9.0, "298 K": 13.2, "600 K": 20.1, "1000 K": 22.9}, "isochoric_specific_heat_at_298_K_J_per_g_K": 0.678, "mean_on_site_force_constant_N_per_m": {"Fe": 191, "B": 551, "O": 412}, "rms_displacement_along_one_axis_at_298_K_Å": {"Fe": 0.069, "B": 0.061, "O": 0.066}, "rms_displacement_along_one_axis_at_0_K_Å": {"Fe": 0.041, "B": 0.048, "O": 0.049}, "rms_displacement_by_axis_at_298_K_Å": {"Fe": {"a": 0.067, "b": 0.066, "c": 0.071}, "B": {"a": 0.059, "b": 0.059, "c": 0.063}, "O": {"a": 0.063, "b": 0.063, "c": 0.068}}}, "ground_state": {"method": "r²SCAN+U", "program": "dft", "energy_above_hull_meV_per_atom": 0, "magnetic_order": "ferrimagnetic"}, "notes_on_the_results": {"notes": ["The zone's boundary is listed only where a wave doubles the cell. The softest mode there has 55% of its kinetic energy on Fe and 35% on O. Fe moves furthest.", "Its d or f orbitals are ordered, and how its modes split depends on which of their states the search found.", "The remaining notes are on the crystal's structure and ground state.", "The crystal's relaxation began in space group R3c with 48 atoms in the primitive cell, and didn't keep that symmetry.", "Against the structure on which the magnetic orders were first compared, the lowest one's relaxation shifts atoms by up to 0.16 Å."]}, "run_times": {"this_property": ["r²SCAN+U single point, 510 runs (spin-polarised): from 52 s (48 atoms, 4×4×4 k-mesh) to 8.8 min (96 atoms, 32 k-points) on 16 vCPUs, summing to 24 h.", "The DFT code, 139 runs: 97 s to 8.9 min each on 16 vCPUs, summing to 7.7 h.", "PBEsol+U single point, 3 runs (48 atoms, spin-polarised): from 21 s (3×3×3 k-mesh) to 56 s (108 k-points) on 16 vCPUs, summing to 1.7 min.", "PBEsol+U search for the lowest filling of the orbitals (48 atoms, 9 k-points, spin-polarised, light settings): 7.1 min on 4 vCPUs (Intel Xeon).", "PBEsol+U relaxation (48 atoms, 3×3×3 k-mesh, spin-polarised, 8 steps): 41 s on 16 vCPUs (AMD EPYC).", "PBEsol+U single point with band energies, 2 runs (48 atoms, 108 k-points, spin-polarised): 70 s (bands at 28 k-points) and 2.8 min (bands at 74 k-points) on 16 vCPUs.", "PBEsol+U DFPT permittivity and Born charges with their ground state (48 atoms, 48 k-points, further k-points of its own for the field's response, spin-polarised): 5.3 min on 16 vCPUs (AMD EPYC).", "A run, 3 runs: 3 s to 1.8 min each on 4 vCPUs (Intel Xeon), summing to 2.5 min.", "Together these used 515 vCPU-hours."]}}